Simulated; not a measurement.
{"series": "CH3N(CH)CH2CH2N(CH3)CH3*, on the clean faces of conductors", "what_changes": "the face", "about": "These values are gathered from the members' own records, and the series may have further members that aren't given here. A pair of members is compared in the methods that have both. The methods disagree on it if two put it in opposite orders, each by more than any stated margin, and it's otherwise too close to tell if one is within that margin. Signs are counted likewise. A percentage is null where the mean size is within the margin. Agreement between methods doesn't show that they're right.", "quantities": [{"quantity": "the energy of 6 CH4(g) + 2 NH3(g) → CH3N(CH)CH2CH2N(CH3)CH3* + 8 H2(g), in eV", "methods_and_checks": ["Plane-wave PAW DFT. rev-vdW-DF2 made the structures and vibrations, from starts that learned potentials proposed, and r²SCAN+rVV10, optB88-vdW and RPBE are single points on those structures. optB88-vdW is close kin to rev-vdW-DF2, so their agreement shows little, and RPBE has no dispersion, so it binds large fragments too weakly. A star marks what is adsorbed. Each fragment is alone in its cell on a clean face, where a film that grows is crowded and rough. Energies are electronic, with no zero-point energy unless they say so. Against 9 binding energies of H, O and small molecules on Ru, Rh and Ir, derived from measurements, the mean absolute error was 0.33 eV (29% of the mean size) in rev-vdW-DF2, 0.49 (43%) in r²SCAN+rVV10, 0.33 (29%) in optB88-vdW and 0.29 (25%) in RPBE. In rev-vdW-DF2, all of them were too strong. RPBE's error is mostly that of NH₃ and two alkanes, which it binds too weakly or not at all. In rev-vdW-DF2, 7 differences between them of over 0.2 eV (0.61 on average) were 25% off, and 100% had the right sign. So rev-vdW-DF2 missed our pass mark (0.2 eV and 25%, with differences under 50% off and 85% right in sign). Trends between faces are barely tested. No measured case had a halogen, a precursor or a large ligand, or was on Mo or a compound."], "members": [{"member": "CoAl(110)", "note": "In DFT 3 of its 5 starts didn't stay whole, and the lowest of those became CH3N(C)CH2CH2N(CH3)CH3* + H*, so this minimum may be a high and short-lived one, whose energy is no guide to how strongly the face binds it.", "rev-vdW-DF2": 4.97, "r²SCAN+rVV10": 5.58, "optB88-vdW": 4.97, "RPBE": 7.81}, {"member": "NiAl(110)", "rev-vdW-DF2": 5.51, "r²SCAN+rVV10": 6.16, "optB88-vdW": 5.37, "RPBE": 8.65}, {"member": "Ni₂Al₃(10-11)", "rev-vdW-DF2": 4.52, "r²SCAN+rVV10": 5.26, "optB88-vdW": 4.36, "RPBE": 7.39}], "agreement": {"margin": 0.05, "all methods but RPBE": {"on_each_member's_sign": {"agree": 3, "disagree": 0}, "on_each_pair's_order": {"agree": 3, "disagree": 0}}, "all methods": {"on_each_member's_sign": {"agree": 3, "disagree": 0}, "on_each_pair's_order": {"agree": 3, "disagree": 0}}, "r²SCAN+rVV10 against rev-vdW-DF2": {"on_each_member's_sign": {"agree": 3, "disagree": 0}, "on_each_pair's_order": {"agree": 3, "disagree": 0}, "mean_difference": 0.667, "mean_absolute_difference_as_percent_of_the_mean_size": 13.3, "mean_absolute_difference_in_changes_between_members_as_percent_of_their_mean_size": 13.1}, "optB88-vdW against rev-vdW-DF2": {"on_each_member's_sign": {"agree": 3, "disagree": 0}, "on_each_pair's_order": {"agree": 3, "disagree": 0}, "mean_difference": -0.1, "mean_absolute_difference_as_percent_of_the_mean_size": 2.0, "mean_absolute_difference_in_changes_between_members_as_percent_of_their_mean_size": 16.2}, "RPBE against rev-vdW-DF2": {"on_each_member's_sign": {"agree": 3, "disagree": 0}, "on_each_pair's_order": {"agree": 3, "disagree": 0}, "mean_difference": 2.95, "mean_absolute_difference_as_percent_of_the_mean_size": 59.0, "mean_absolute_difference_in_changes_between_members_as_percent_of_their_mean_size": 30.3}}}]}